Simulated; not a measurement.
{"formula": "C12H13FO4", "space_group": "P2_1", "property": "spin–orbit splittings at the band edges", "method": {"name": "r²SCAN with spin–orbit coupling", "program": "dft", "known_error": "In our tests on 11 semiconductors with no atom heavier than tellurium, r²SCAN's split-off energies were typically 5% under the measured ones (in Carrier and Wei, arXiv:cond-mat/0403409), while its gaps are usually too narrow, and its spin splittings have had only one test against measurement (Sakano et al., arXiv:1205.3005)."}, "notes": ["The bands, and so the gap, were made self-consistent with spin–orbit coupling, with no atom moved.", "Coordinates of k are in the reciprocal axes of the conventional cell.", "The remaining notes are on the crystal's structure and ground state.", "In a crystal of molecules, the gap in r²SCAN+rVV10 was typically 35 to 45% narrower than by G₀W₀ in our tests."], "values": {"r²SCAN_gap_without_the_coupling_eV": 3.52, "r²SCAN_gap_with_the_coupling_eV": 3.52, "valence_top_at": "near k = (0.12, 0, −0.21)", "conduction_bottom_at": "zone-boundary point k = (0, 0, 0.5)", "valence_spin_splitting_meV": 1, "conduction_spin_splitting_meV": 0, "conduction_spin_splitting_coefficient_α_eV_Å": "under 0.05"}, "structure": {"cell": {"a": 4.92, "b": 10.315, "c": 10.845, "beta": 102.5}, "sites": [["C", "2a", 0.014, 0, 0.4333], ["C", "2a", 0.0368, 0.3051, 0.9617], ["C", "2a", 0.0542, 0.5895, 0.7873], ["C", "2a", 0.1126, 0.7023, 0.9808], ["C", "2a", 0.1566, 0.6022, 0.5198], ["C", "2a", 0.155, 0.0539, 0.3336], ["C", "2a", 0.2846, 0.4482, 0.3602], ["C", "2a", 0.2974, 0.5711, 0.4158], ["C", "2a", 0.4293, 0.4228, 0.2662], ["C", "2a", 0.4538, 0.669, 0.3748], ["C", "2a", 0.4035, 0.1457, 0.7198], ["C", "2a", 0.4186, 0.0224, 0.7718], ["H", "2a", -0.0577, 0.8938, -0.0175], ["H", "2a", -0.0813, 0.3275, 0.8668], ["H", "2a", 0.12, 0.4181, 0.6045], ["H", "2a", 0.1416, 0.6133, 0.0366], ["H", "2a", 0.1713, 0.9602, 0.5109], ["H", "2a", 0.1616, 0.3714, 0.3895], ["H", "2a", 0.2442, 0.2724, -0.0447], ["H", "2a", 0.2727, 0.1416, 0.3685], ["H", "2a", 0.3154, 0.7347, 0.9677], ["H", "2a", 0.2819, 0.2205, 0.7529], ["H", "2a", 0.4254, 0.328, 0.2232], ["H", "2a", 0.4587, 0.7643, 0.417], ["H", "2a", 0.461, 0.9946, 0.2556], ["O", "2a", 0.0575, 0.1708, 0.1429], ["O", "2a", 0.1802, 0.7101, 0.5687], ["O", "2a", 0.2868, 0.5443, 0.8219], ["O", "2a", 0.3332, 0.9567, 0.3036], ["F", "2a", 0.2806, 0.9986, 0.8639]], "relaxed_in": "r²SCAN+rVV10", "starting_structure": "a measured one from the Crystallography Open Database"}, "ground_state": {"method": "r²SCAN+rVV10", "program": "dft", "energy_above_hull_meV_per_atom": 211, "magnetic_order": "none"}, "notes_on_the_results": {"notes": ["Without the coupling, neither edge is a threefold level that lies clear of the other bands, so no split-off energy is given.", "Spins at the valence edge: the band's two branches lie within 1 meV of each other. The edge lies 0.182 Å⁻¹ from Γ, where time reversal makes them meet, and 2.9 meV higher than the band there. That is more than the splitting, so the edge has been moved by something else, and no linear coefficient describes it.", "Spins at the conduction edge: the band's two branches lie within 1 meV of each other. Near the zone-boundary point k = (0, 0, 0.5) they have no splitting that is linear in k, or one with a coefficient under 0.05 eV Å.", "The remaining notes are on the crystal's structure and ground state.", "Its volume ends 11% smaller than in the measured structure from which it began. The calculation leaves out thermal and zero-point expansion."]}, "run_times": {"this_property": ["r²SCAN single point, 2 runs (60 atoms): 14 s (20 k-points) and 24 s (72 k-points) on 16 vCPUs (Intel Xeon).", "r²SCAN single point with band energies, 2 runs (60 atoms, 20 k-points): 12 s (bands at 22 k-points) and 47 s (bands at 66 k-points) on 16 vCPUs.", "r²SCAN+SOC single point with band energies (60 atoms, 20 k-points, with a search for the band edges over many further k-points): 7.1 min on 16 vCPUs (Intel Xeon).", "Together these used 2.3 vCPU-hours."]}}